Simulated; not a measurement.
{"formula": "HgSe", "space_group": "F-43m", "property": "the elastic constants, and the bulk, shear and Young's moduli", "method": {"name": "small strains, starting from the crystal as relaxed in PBE+D3", "program": "our DFT code", "run_in": "PBE+D3", "as_run": ["Our DFT code strained the relaxed crystal, in PBE+D3."], "in_general": "The cell is strained slightly along each independent direction, its atoms are relaxed, and the elastic constants are read from the stresses, in the ground state's own method and magnetic order. The moduli are Hill's means for a dense polycrystal at 0 K. They say how a perfect crystal gives at first, and nothing of when it yields or breaks. Our DFT code, VASP or ABINIT gives the forces and stresses, and our own scripts fit the constants to them. Outside our DFT code they also relax the atoms, and they correct VASP's stress for its cutoff."}, "notes": ["Our DFT code strained the relaxed crystal, in PBE+D3."], "caution": "Some of these results are doubtful; see the notes after them.", "values": {"bulk_modulus_in_GPa": 48, "shear_modulus_in_GPa": 12, "Young's_modulus_in_GPa": 34}, "structure": {"cell": {"a": 6.172}, "sites": [["Hg", "4a", 0, 0, 0], ["Se", "4c", 0.25, 0.25, 0.25]], "relaxed_in": "PBE+D3", "starting_structure": "a measured one from the Crystallography Open Database"}, "notes_on_the_results": {"notes": ["Elastic constants in GPa (atoms relaxed under strains of about 2%): C₁₁ = 56.7, C₁₂ = 44.3, C₄₄ = 19.8.", "A polycrystal, by Hill's mean: bulk modulus 48.4 GPa, shear modulus 12.5 GPa, Young's modulus 34.4 GPa, Poisson's ratio 0.38. The crystal is so anisotropic that the mean is only a rough guide, since Reuss's and Voigt's bounds put the shear modulus between 10.5 and 14.4 GPa."]}, "run_times": {"this_calculation": ["Our DFT code, PBE+D3 relaxation in a fixed cell for the elastic constants, 2 runs (2 atoms, 19×19×19 k-mesh, 3 steps): 22 to 72 s each on 16 vCPUs (Intel Xeon)."]}}